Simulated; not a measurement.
{"title": "GeH₄(g) → GeH₃* + H*, at two bonded surface atoms (bare In and bare P) on InP(110)", "sort": "dissociative adsorption", "process": "epitaxy on InP from the vapour, or its doping, pretreatment or contamination", "equation": "GeH₄(g) → GeH₃* + H*", "surface": "InP(110): unreconstructed, and the face of cleavage rather than the usual one of growth. It is clean. The site is two bonded surface atoms (In and P), which are bare. In the equation, * marks a group on the surface.", "molecules": ["germane"], "series": [{"series": "dissociative adsorption, as the reaction changes (crystal: InP; face: (110); cover of the other sites: none; at two bonded surface atoms (bare In and bare P))", "what_changes": "the reaction", "here": "GeH₄(g) → GeH₃* + H*"}, {"series": "dissociative adsorption, as the face changes (reaction: GeH₄(g) → GeH₃* + H*; crystal: InP; cover of the other sites: none)", "what_changes": "the face", "here": "(110), at two bonded surface atoms (bare In and bare P)"}, {"series": "dissociative adsorption, as the crystal changes (reaction: GeH₄(g) → GeH₃* + H*; face: (110); cover of the other sites: none; site: two bonded surface atoms)", "what_changes": "the crystal", "here": "InP, at two bonded surface atoms (bare In and bare P)"}], "method": {"slab": "The slab has 5 atomic layers, and was built at the bulk's r²SCAN+rVV10 lattice constants. Its lowest layer is held, as is the underside's ending of H. The top's reconstruction and cover were chosen, and weren't tested against others. For this record DFT relaxed all but the 24 held atoms of the slab's 72 (In₃₀P₃₀H₁₂), in a periodic cell of 12.49 by 11.77 Å at 90° (1.47 nm²) that is 25 Å high.", "dft": "Plane-wave PAW DFT in our DFT code, with a cutoff of 510 eV (around which the plane waves fade out), a 2×2 mesh of k-points shifted from Γ by 0.5 and 0.5 of a step, Gaussian smearing of 0.02 eV and a dipole correction. Each gas is one molecule in a box, at the same cutoff. Structures were converged on r²SCAN+rVV10's own forces, to 0.03 eV/Å unless a doubt says otherwise, by our optimiser, in which a learned potential only chooses the next point. Each energy is then a single point with a search for lower electronic states, magnetic ones included. The values in HSE06-D3(BJ), rev-vdW-DF2, RPBE and ωB97M-V are such single points on r²SCAN+rVV10's structures, and not those methods' own minima or saddles. RPBE has no dispersion term, so can put a state that dispersion binds, as it does a large adsorbed molecule, far too high.", "search": "Paths were searched with the potential PET-MAD (PET-MAD-S 1.6, learned from r²SCAN without spin), with D3(BJ) added. From 2 choices of reacting atoms it relaxed 103 poses with the bonds half made, tried to climb from 16 of them to saddles, and drove the bonds from 10 other starts, and found 24 paths, repeats included. The choices were of these sorts: GeH₃ goes to the In atom and H to the P atom; GeH₃ goes to the P atom and H to the In atom. 2 of the lowest paths were then tried in DFT. The record gives one that runs downhill from the gas if there is one, and otherwise the lowest, preferring those without side reactions. Each saddle has a negative curvature in DFT, and was followed down on both sides. A lower path, or another reaction altogether, may exist. Any barrier between the gas and the path's start wasn't searched for in DFT.", "zero_point_terms": "They are harmonic, from the vibrations of 11 atoms at and around the reacting bonds, with all the others held. Each is for r²SCAN+rVV10's own states, and needn't suit a method whose value is between others.", "warnings": "The optimiser's points go through the program's interface for dynamics, which can warn of a trajectory's energy whenever the search jumps to an unrelated structure. A real change of electronic state at a given structure shows against its single point, and is then listed as a doubt."}, "known_errors": ["This sort of step missed our check against measurements. Against 3 measured activation energies of hydrides' and HCl's sticking on Si(001) and Ge(001), with zero-point terms added and the lowest of our mechanisms for each, r²SCAN+rVV10 was off by 0.33 eV on average (98% of their mean size), and too low in each. On the same structures the error was 0.26 eV (77%) in HSE06-D3(BJ), 0.21 eV (62%) in rev-vdW-DF2, 0.19 eV (57%) in RPBE. An apparent activation energy of sticking is only a rough measure of the saddle's energy from the gas.", "In 94 random steps of this kind, a second search with two to four times the tries found a path more than 0.1 eV lower, or one with no barrier, in 6, where barriers averaged 1.0 eV. Six slower ones hadn't ended, and neither search can find a mechanism that wasn't among its routes.", "On our structures, mostly of non-metals, VASP's single points repeated 133 of r²SCAN+rVV10's barriers to 0.008 eV on average (1% of their mean size), and 159 reaction energies to 0.012 eV (1%). A finer k-mesh moved such values by under 0.01 eV on average (under 1%), and by 0.17 eV at most.", "Energies are electronic ones, extrapolated to no smearing, with no zero-point, thermal or entropy terms and no spin–orbit coupling. They hold for this slab and coverage, and the slab's size wasn't varied for this case."], "reacting_bonds": {"site_and_mechanism": "GeH₃ goes to the In atom and H to the P atom", "bonds_to_form": ["Ge73–In8", "H74–P4"], "bonds_to_break": ["Ge73–H74"]}, "outcome": "One saddle was found on the path.", "values": [{"quantity": "barrier", "definition": "The energy of the saddle less that of the path's start.", "eV": {"r²SCAN+rVV10": 1.29, "HSE06-D3(BJ)": 1.32, "rev-vdW-DF2": 1.23, "RPBE": 1.28, "ωB97M-V": 1.61}, "agreement": "The slab's 4 methods with dispersion span 0.38 eV, or 29% of r²SCAN+rVV10's value.", "zero_point_term_to_add_eV": {"r²SCAN+rVV10": -0.11}}, {"quantity": "saddle's energy from the gas", "definition": "The energy of the saddle less that of the reactants apart. It's negative where the saddle lies below the gas's level.", "eV": {"r²SCAN+rVV10": 0.92, "HSE06-D3(BJ)": 0.85, "rev-vdW-DF2": 0.92, "RPBE": 1.38, "ωB97M-V": 1.22}, "agreement": "The slab's 4 methods with dispersion agree on the sign, and span 0.37 eV, or 40% of r²SCAN+rVV10's value. RPBE, without dispersion, has the same sign as r²SCAN+rVV10.", "zero_point_term_to_add_eV": {"r²SCAN+rVV10": -0.08}}, {"quantity": "reverse barrier", "definition": "The energy of the saddle less that of the path's end.", "eV": {"r²SCAN+rVV10": 1.33, "HSE06-D3(BJ)": 1.42, "rev-vdW-DF2": 1.27, "RPBE": 1.24, "ωB97M-V": 1.68}, "agreement": "The slab's 4 methods with dispersion span 0.41 eV, or 31% of r²SCAN+rVV10's value.", "zero_point_term_to_add_eV": {"r²SCAN+rVV10": -0.12}}, {"quantity": "largest rise", "definition": "Each method's own largest rise from one state to a later one, between the reactants and the products, among the states that it calculated. In r²SCAN+rVV10 it's from the path's start to the saddle.", "eV": {"r²SCAN+rVV10": 1.29, "HSE06-D3(BJ)": 1.32, "rev-vdW-DF2": 1.23, "RPBE": 1.38, "ωB97M-V": 1.61}, "agreement": "The slab's 4 methods with dispersion span 0.38 eV, or 29% of r²SCAN+rVV10's value.", "zero_point_term_to_add_eV": {"r²SCAN+rVV10": -0.11}}, {"quantity": "adsorption energy", "definition": "The energy of the path's start less that of the reactants apart. It's negative where the gas binds, before it reacts. Only places near the reacting sites were searched.", "eV": {"r²SCAN+rVV10": -0.37, "HSE06-D3(BJ)": -0.46, "rev-vdW-DF2": -0.3, "RPBE": 0.09, "ωB97M-V": -0.39}, "agreement": "The slab's 4 methods with dispersion agree on the sign, and span 0.16 eV, or 43% of r²SCAN+rVV10's value. RPBE, without dispersion, has the opposite sign to r²SCAN+rVV10.", "zero_point_term_to_add_eV": {"r²SCAN+rVV10": 0.03}}, {"quantity": "reaction energy", "definition": "The energy of the path's end less that of the reactants apart. It's negative where the step releases energy. The product is the minimum in which this path ends, and may not be the lowest.", "eV": {"r²SCAN+rVV10": -0.41, "HSE06-D3(BJ)": -0.57, "rev-vdW-DF2": -0.35, "RPBE": 0.14, "ωB97M-V": -0.46}, "agreement": "The slab's 4 methods with dispersion agree on the sign, and span 0.22 eV, or 54% of r²SCAN+rVV10's value. RPBE, without dispersion, has the opposite sign to r²SCAN+rVV10.", "zero_point_term_to_add_eV": {"r²SCAN+rVV10": 0.04}}, {"quantity": "reaction energy to the lowest product found", "definition": "The same equation's energy, to the lowest product of a separate search over sites and conformers, which a learned potential proposed and DFT relaxed. No path to that product was calculated. This case's series take this value. Its route or site, before it relaxed: GeH₃ goes to the In atom and H to the P atom. In it P4 is bonded to H74, In7, In16 and In8; In8 is bonded to P5, P20, Ge73 and P4; Ge73 is bonded to H77, H75, H76 and In8; H74 is bonded to P4.", "eV": {"r²SCAN+rVV10": -0.84, "HSE06-D3(BJ)": -1.01, "rev-vdW-DF2": -0.75, "RPBE": -0.33, "ωB97M-V": -0.9}, "agreement": "The slab's 4 methods with dispersion agree on the sign, and span 0.26 eV, or 31% of r²SCAN+rVV10's value. RPBE, without dispersion, has the same sign as r²SCAN+rVV10."}], "rate_constants": {"about": "log₁₀ of rates in s⁻¹ over one saddle at one site, by harmonic transition-state theory. Each takes its method's energies, and r²SCAN+rVV10's quantum vibrations of the atoms that the zero-point terms cover, with those under 50 cm⁻¹ raised to that. The spread is that of the methods with dispersion. It isn't the whole error, since tunnelling, other paths, anharmonic motion and the other atoms' entropy are left out. None is given where a barrier is too low for the theory, or from a molecule that the method binds by under 3kT. They haven't been checked against measurements, and aren't rates of growth or etching.", "tables": [{"of": "From the gas over the saddle. It's for a free site and an ideal gas at 1 Torr, and holds while adsorbed molecules mostly desorb again. None is given where they would mostly fill the site.", "rates": [{"celsius": 400, "log10_per_second": {"r²SCAN+rVV10": -3.1, "HSE06-D3(BJ)": -2.6, "rev-vdW-DF2": -3.1, "RPBE": -6.5, "ωB97M-V": -5.3}, "spread_in_decades": 2.7}, {"celsius": 550, "log10_per_second": {"r²SCAN+rVV10": -1.8, "HSE06-D3(BJ)": -1.4, "rev-vdW-DF2": -1.8, "RPBE": -4.6, "ωB97M-V": -3.6}, "spread_in_decades": 2.2}, {"celsius": 700, "log10_per_second": {"r²SCAN+rVV10": -0.8, "HSE06-D3(BJ)": -0.5, "rev-vdW-DF2": -0.8, "RPBE": -3.2, "ωB97M-V": -2.4}, "spread_in_decades": 1.9}]}, {"of": "From the path's start over the saddle. The molecule can desorb instead, so this doesn't rank gases by how readily they react.", "rates": [{"celsius": 400, "log10_per_second": {"r²SCAN+rVV10": 3.7, "HSE06-D3(BJ)": 3.5, "rev-vdW-DF2": 4.1, "RPBE": null, "ωB97M-V": 1.3}, "spread_in_decades": 2.8}, {"celsius": 550, "log10_per_second": {"r²SCAN+rVV10": 5.3, "HSE06-D3(BJ)": 5.2, "rev-vdW-DF2": 5.7, "RPBE": null, "ωB97M-V": 3.4}, "spread_in_decades": 2.3}, {"celsius": 700, "log10_per_second": {"r²SCAN+rVV10": 6.5, "HSE06-D3(BJ)": 6.4, "rev-vdW-DF2": 6.8, "RPBE": null, "ωB97M-V": 4.8}, "spread_in_decades": 2.0}]}, {"of": "Backwards from the path's end over the saddle.", "rates": [{"celsius": 400, "log10_per_second": {"r²SCAN+rVV10": 3.9, "HSE06-D3(BJ)": 3.2, "rev-vdW-DF2": 4.3, "RPBE": 4.5, "ωB97M-V": 1.3}, "spread_in_decades": 3.0}, {"celsius": 550, "log10_per_second": {"r²SCAN+rVV10": 5.6, "HSE06-D3(BJ)": 5.0, "rev-vdW-DF2": 5.9, "RPBE": 6.1, "ωB97M-V": 3.5}, "spread_in_decades": 2.4}, {"celsius": 700, "log10_per_second": {"r²SCAN+rVV10": 6.8, "HSE06-D3(BJ)": 6.3, "rev-vdW-DF2": 7.1, "RPBE": 7.2, "ωB97M-V": 5.0}, "spread_in_decades": 2.1}]}]}, "states": {"about": "All of these are r²SCAN+rVV10's, unless a key names another method. An atom's number is its place in the cell, and a bonded neighbour is any atom within about 1.3 times the sum of the covalent radii, which at a saddle can be a mere contact. Energies count from the surface before the step, with any arriving gas far away. An imaginary wavenumber is from DFT's curvature along a direction that the optimiser's model gave, so its size is a lower limit. Stiff vibrations are the harmonic ones above 1300 cm⁻¹, of the atoms around the reacting bonds alone. A slab's gap and edges are those of the whole thin slab at its k-points, surface states and underside included, so they aren't the material's own. Those points omit Γ, so they can overstate even the slab's gap, and serve only to compare states. Where a molecule has no bound empty level, its LUMO is a state of its box. The dipole is the whole cell's, and is positive where its positive end is on top.", "in_order": [{"state": "the surface before the step", "is": "a minimum", "bonded_neighbours_Å": {"P4": "In7 2.51, In8 2.51, In16 2.57", "In8": "P5 2.51, P4 2.51, P20 2.52"}, "bader_charges_e": {"P4": -0.83, "In8": 0.87}, "gap_eV": {"r²SCAN+rVV10": 1.96, "HSE06-D3(BJ)": 2.37}, "band_edges_from_the_vacuum_eV": {"r²SCAN+rVV10": {"highest_filled": -5.62, "lowest_empty": -3.65}, "HSE06-D3(BJ)": {"highest_filled": -5.82, "lowest_empty": -3.45}}, "dipole_e_Å": -0.02}, {"state": "the arriving gas", "is": "a molecule of GeH₄", "lengths_Å": {"Ge73–H74": 1.52}, "stiff_vibrations_per_cm": [2165, 2175, 2176, 2176], "bonded_neighbours_Å": {"Ge73": "H74 1.52, H77 1.52, H76 1.52, H75 1.52", "H74": "Ge73 1.52"}, "bader_charges_e": {"Ge73": 1.32, "H74": -0.33}, "homo_lumo_gap_eV": {"r²SCAN+rVV10": 8.5, "HSE06-D3(BJ)": 8.66}}, {"state": "the path's start", "is": "a minimum", "energy_eV": -0.37, "lengths_Å": {"Ge73–In8": 3.53, "H74–P4": 3.76, "Ge73–H74": 1.55}, "stiff_vibrations_per_cm": [2011, 2162, 2182, 2193], "bonded_neighbours_Å": {"P4": "In7 2.51, In8 2.52, In16 2.56", "In8": "P5 2.52, P4 2.52, P20 2.52", "Ge73": "H77 1.52, H75 1.52, H76 1.52, H74 1.55", "H74": "Ge73 1.55"}, "bader_charges_e": {"P4": -0.84, "In8": 0.91, "Ge73": 1.33, "H74": -0.39, "sum over the atoms from the gas": 0.02}, "gap_eV": {"r²SCAN+rVV10": 1.98, "HSE06-D3(BJ)": 2.39}, "dipole_e_Å": 0.19}, {"state": "the saddle", "is": "a saddle", "energy_eV": 0.92, "lengths_Å": {"Ge73–In8": 2.84, "H74–P4": 1.76, "Ge73–H74": 1.95}, "angles_deg": {"H74–Ge73–In8": 44, "Ge73–H74–P4": 168}, "imaginary_wavenumber_per_cm": 919, "stiff_vibrations_per_cm": [2083, 2113, 2130], "bonded_neighbours_Å": {"P4": "H74 1.76, In7 2.51, In16 2.57, In8 2.76", "In8": "H74 1.96, P5 2.50, P20 2.50, P4 2.76, Ge73 2.84", "Ge73": "H76 1.53, H75 1.53, H77 1.53, H74 1.95, In8 2.84", "H74": "P4 1.76, Ge73 1.95, In8 1.96"}, "bader_charges_e": {"P4": -0.77, "In8": 0.88, "Ge73": 0.87, "H74": -0.12, "sum over the atoms from the gas": -0.18}, "gap_eV": {"r²SCAN+rVV10": 1.94, "HSE06-D3(BJ)": 2.34}, "dipole_e_Å": -0.05}, {"state": "the path's end", "is": "a minimum", "energy_eV": -0.41, "lengths_Å": {"Ge73–In8": 2.6, "H74–P4": 1.42, "Ge73–H74": 4.4}, "stiff_vibrations_per_cm": [2094, 2110, 2134, 2355], "bonded_neighbours_Å": {"P4": "H74 1.42, In7 2.53, In16 2.57, In8 2.73", "In8": "P5 2.53, P20 2.60, P4 2.73, Ge73 2.60", "Ge73": "H77 1.52, H75 1.53, H76 1.53, In8 2.60", "H74": "P4 1.42"}, "bader_charges_e": {"P4": -0.18, "In8": 0.81, "Ge73": 0.84, "H74": -0.51, "sum over the atoms from the gas": -0.65}, "gap_eV": {"r²SCAN+rVV10": 2.03, "HSE06-D3(BJ)": 2.45}, "dipole_e_Å": -0.05}]}, "structures": {"about": "Positions in Å of the reacting groups and the atoms that hold them, with the vacuum along +z. The slab is periodic in its plane, so two bonded atoms may be printed a cell apart. The minima and saddles are r²SCAN+rVV10's.", "the path's start": "P4 2.09 4.15 15.97; P5 6.24 4.15 15.98; In7 0.00 5.39 15.33; In8 4.16 5.45 15.37; In16 2.09 2.87 13.76; P20 4.16 7.27 13.64; Ge73 3.47 7.27 18.31; H74 4.18 7.12 16.95; H75 1.98 7.11 18.08; H76 4.00 6.17 19.21; H77 3.83 8.65 18.84", "the saddle": "P4 2.06 4.12 15.96; P5 6.26 4.10 15.99; In7 -0.03 5.36 15.33; In8 4.34 5.61 15.47; In16 2.11 2.87 13.71; P20 4.15 7.29 13.62; Ge73 3.63 6.82 17.94; H74 2.84 5.50 16.74; H75 2.21 7.27 18.28; H76 4.16 5.95 19.08; H77 4.50 8.07 17.82", "the path's end": "P4 2.12 4.56 15.46; P5 6.24 4.14 16.02; In7 -0.24 5.47 15.32; In8 4.44 5.92 15.95; In16 2.07 2.77 13.61; P20 4.22 7.25 13.73; Ge73 3.74 7.13 18.14; H74 2.28 5.44 14.35; H75 2.21 7.28 18.16; H76 4.12 6.25 19.33; H77 4.35 8.51 18.36"}, "run_times": ["relaxations with the learned potential PET-MAD and D3(BJ) (72 atoms): 19 s on 8 vCPUs (AMD EPYC).", "search for the step's paths with the learned potential PET-MAD and D3(BJ) (77 atoms): 808 s on 16 vCPUs (AMD EPYC).", "r²SCAN+rVV10 relaxation in our DFT code, with the learned potential PET-MAD choosing the steps, 5 runs (72 to 77 atoms): 39 to 155 s each on 16 vCPUs (AMD EPYC, Intel Xeon).", "r²SCAN+rVV10 single point in our DFT code, with a search for lower electronic states, 8 runs (72 to 77 atoms): 83 to 182 s each on 16 vCPUs (AMD EPYC, AMD EPYC 9755, Intel Xeon 6975P-C, Intel Xeon Platinum 8488C).", "r²SCAN+rVV10 relaxation of a molecule in our DFT code, with the learned potential PET-MAD choosing the steps (5 atoms): 18 s on 8 vCPUs (AMD EPYC).", "r²SCAN+rVV10 single point of a molecule in our DFT code, with a search for lower electronic states (5 atoms): 19 s on 8 vCPUs (AMD EPYC).", "r²SCAN+rVV10 search for saddles and their ends in our DFT code, with the learned potential PET-MAD choosing the steps (77 atoms): 661 s on 16 vCPUs (AMD EPYC).", "rev-vdW-DF2 single point of a molecule in our DFT code, with a search for lower electronic states (5 atoms): 11 s on 8 vCPUs (AMD EPYC).", "RPBE single point of a molecule in our DFT code, with a search for lower electronic states (5 atoms): 6 s on 8 vCPUs (AMD EPYC).", "HSE06-D3(BJ) single point of a molecule in our DFT code, with a search for lower electronic states (5 atoms): 16 s on 8 vCPUs (AMD EPYC).", "ωB97M-V single point of a molecule in our DFT code, with a search for lower electronic states (5 atoms): 36 s on 8 vCPUs (AMD EPYC).", "rev-vdW-DF2 single point in our DFT code, with a search for lower electronic states, 2 runs (72 to 77 atoms): 44 to 107 s each on 16 vCPUs (AMD EPYC, Intel Xeon 6975P-C).", "RPBE single point in our DFT code, with a search for lower electronic states, 2 runs (72 to 77 atoms): 36 to 77 s each on 16 vCPUs (AMD EPYC, Intel Xeon 6975P-C).", "HSE06-D3(BJ) single point in our DFT code, with a search for lower electronic states, 2 runs (72 to 77 atoms): 19 to 24 s each on one H100.", "ωB97M-V single point in our DFT code, with a search for lower electronic states (72 atoms): 48 s on one H200.", "rev-vdW-DF2 single points on 3 structures in our DFT code, with a search for lower electronic states (77 atoms): 269 s on 16 vCPUs (AMD EPYC).", "RPBE single points on 3 structures in our DFT code, with a search for lower electronic states (77 atoms): 294 s on 16 vCPUs (Intel Xeon).", "HSE06-D3(BJ) single points on 3 structures in our DFT code, with a search for lower electronic states (77 atoms): 2,031 s on 16 vCPUs (Intel Xeon).", "ωB97M-V single points on 3 structures in our DFT code, with a search for lower electronic states (77 atoms): 9,187 s on 16 vCPUs (Intel Xeon).", "r²SCAN+rVV10 force constants by finite differences in our DFT code, 4 runs (72 to 77 atoms): 343 to 2,287 s each on 16 vCPUs (AMD EPYC, Intel Xeon).", "r²SCAN+rVV10 force constants by finite differences in our DFT code (5 atoms): 53 s on 8 vCPUs (AMD EPYC).", "search for the lowest product with the learned potential PET-MAD and D3(BJ) (77 atoms): 204 s on 16 vCPUs (AMD EPYC).", "ωB97M-V single point in our DFT code, with a search for lower electronic states (77 atoms): 61 s on one H100."]}